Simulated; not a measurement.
{"film": "amorphous In–Ga–Zn oxide (In:Ga:Zn = 4:1:1)", "defect": "two H in an oxygen vacancy", "method": "Plane-wave PAW DFT in VASP 6.6.1, with the potentials In_d, Ga_d_GW, Zn, O and H, at 450 eV, in a periodic amorphous cell of about 72 metal atoms, made self-consistent at the one k-point (¼, ¼, ¼). Each run begins with a rough one in PBEsol, which in a charged cell gives a BRMIX warning, as it starts from neutral atoms. Every run is a single point at a structure that r²SCAN relaxed in our DFT code, in a cell that a learned potential had quenched. A defect's structure is a minimum from a search about one site. It needn't be the lowest there, nor its charge the stable one. The cell has one defect for about 100 O, and a uniform background cancels any charge. Its O are matched to the perfect film's by the least movement, which also names any vacant site, and a distance from the defect is from the nearest of that site and its H. r²SCAN and LAK are meta-GGAs, and HSE06 is a screened hybrid. A quadrupole coupling, as NMR sees it, is C_Q = eQV_zz/h, where V_zz is the largest principal value in size of the electric field gradient at the nucleus, with the atoms at rest and no spin. η is that tensor's asymmetry, from 0 to 1, and near 1 the sign of C_Q means little. Q is 2.85783 for ²H, −25.58 for ¹⁷O, 772 for ¹¹⁵In, 107 for ⁷¹Ga and 122 for ⁶⁷Zn, in mb (Pyykkö, Mol. Phys. 116, 1328, 2018), the last good to 8%. The cores are frozen, so their polarisation is left out. The atoms described are any H, any hydroxyl's O, the nearest metal to any H on metal and, where electrons are trapped, the nearby metal or pair of metals whose spheres gain most s electrons in r²SCAN. Beside an H, those must also match the metals that hold the electrons in our DFT code. If that leaves no O or no metal, the most changed one is added, which is that within 4 Å whose 1s level the defect moves most, up or down. In, Ga and Zn count as bonded to O within 2.65, 2.35 and 2.5 Å, and to H within 2.45, 2.2 and 2.25, and H to O within 1.3.", "film's_making": "The film is modelled by 7 cubic, periodic and stoichiometric cells of 174 atoms, with no surface and no hydrogen of their own. A learned potential cooled each from a melt, at 10 K/ps from 1,900 to 700 K, at no pressure. 1 more of this film's cells was dropped for beginning to crystallise. r²SCAN relaxed the cells to zero pressure, though a cube keeps a shear stress of about 1 GPa, and aged them: it put a vacancy (neutral, and +2) or a proton at each O, or a hydride beside each metal atom, relaxed, undid that and relaxed again, and kept any form that was over 0.04 eV lower with no O–O or metal–metal bond. A wider search can still find lower ones. A sputtered or ALD film isn't made so, and its structure may differ.", "known_errors": "Against PySCF's r²SCAN with all electrons in 11 small molecules, the gradients at In, Ga and Zn were on average 10 to 12% too small with the usual potentials, and 2 to 4% with semicore ones, which free the next s and p shells. With either they were about 4% too small at O, and 3% too large at H. In four cells of amorphous InGaZnO₄, semicore potentials raised In's by 10%, Ga's by 9% and Zn's by 4%. No value here is corrected for that. In five defects' cells with the usual potentials, a cutoff of 600 eV or four k-points moved an element's in r²SCAN by under 1% on average. No larger cell was tried, and no second code has repeated a film.", "lab_check": "Against seven measured couplings of Zn, Ga and O in crystalline oxides and hydroxides, r²SCAN's median miss was 20%, which misses our bar of 15%, LAK's 20% and HSE06's 18%. r²SCAN's were 20 to 26% too small at three Ga, 43% at the one Zn, and up to 17% too large at three O. With semicore potentials, which we tried afterwards, its median miss was 18%. We found none at In or H, or in a film.", "series": "Quadrupole couplings: pairs of H in oxygen vacancies in amorphous In–Ga–Zn oxide (In:Ga:Zn = 4:1:1)", "cell": {"name": "cell 3, site 166", "atoms_with_no_defect": "In48 Ga12 Zn12 O102", "side_Å": 13.18, "film's_density_g/cm³": 6.37}, "charge": "+2", "hydrogen_is": "one H on metal and a hydroxyl", "metals_about_the_vacant_site_in_the_perfect_film": "In2GaZn", "atoms_within_4_Å_of_the_defect_or_described_below,_by_their_numbers_in_this_cell,_xyz_in_Å": "the vacant site: -0.17 0.24 -0.39; H 173: 0.00 0.00 0.00; H 174: -0.64 -3.31 -1.90; O 86: -0.39 -2.94 -1.00; In 20: -0.40 -0.85 -1.53; O 164: -1.08 -3.40 -3.44; In 6: 1.93 1.10 0.57; Ga 59: -1.55 -3.66 0.26; Ga 54: -0.56 2.16 -1.73; O 118: 1.12 2.20 -0.95; O 81: -2.45 -0.87 -1.04; Zn 69: -2.35 -0.64 1.04; O 108: -1.05 0.00 2.45; O 78: 1.80 -0.59 1.92; O 91: -0.75 0.78 -2.99; O 170: -2.15 2.18 -0.82; In 24: 0.92 -3.24 -4.26; O 139: 2.83 -0.46 -0.61; O 92: 1.23 -1.16 -2.77; O 83: -3.29 -3.74 -0.47; O 113: 1.58 -4.99 -3.24; O 162: -1.38 -5.45 0.34; In 8: 0.22 -1.80 2.65; Zn 60: -3.68 -2.24 -1.66; In 47: -2.20 -5.07 -4.13; Zn 64: -1.76 -2.24 -4.89; O 121: -1.68 -2.48 1.68; O 112: 1.39 2.15 2.32; O 129: -1.03 -6.53 -3.25; In 13: 2.75 -2.12 0.74; Ga 55: 0.77 -6.56 -2.82; In 29: -3.03 -6.03 -0.84; In 42: -3.76 0.84 -1.41; In 27: -0.67 2.60 2.65; O 124: 0.00 -1.41 -5.17; O 109: 1.22 -3.32 1.61; Ga 50: 2.93 -1.65 -2.16; O 130: -3.93 0.48 0.83; O 157: -3.66 -5.71 -2.80", "nuclei": [{"nucleus": "²H of atom 173", "is": "an H on metal", "neighbours_(and_how_many_O_each_metal_has)": "In at 1.80 Å (4 O), In at 2.29 Å (5 O); nearest O at 2.64 and 2.67 Å", "C_Q_MHz": {"r²SCAN": 0.05, "LAK": 0.052, "HSE06": 0.051}, "η": {"r²SCAN": 0.18, "LAK": 0.19, "HSE06": 0.19}}, {"nucleus": "²H of atom 174", "is": "a hydroxyl's H", "neighbours_(and_how_many_O_each_metal_has)": "nearest O at 1.007 and 1.61 Å; its O has Ga at 1.85 Å (4 O), In at 2.16 Å (4 O)", "C_Q_MHz": {"r²SCAN": 0.179, "LAK": 0.176, "HSE06": 0.179}, "η": {"r²SCAN": 0.14, "LAK": 0.14, "HSE06": 0.14}}, {"nucleus": "¹⁷O of atom 86", "is": "a hydroxyl's O", "neighbours_(and_how_many_O_each_metal_has)": "Ga at 1.85 Å (4 O), In at 2.16 Å (4 O); H at 1.007 Å", "from_the_defect_Å": 1.01, "in_the_perfect_film": "Ga at 1.83 Å (4 O), In at 2.06 Å (6 O), In at 2.16 Å (5 O)", "moved_from_there_Å": 0.74, "in_the_perfect_film_in_r²SCAN": {"C_Q_MHz": 4.38, "η": 0.48}, "C_Q_MHz": {"r²SCAN": 5.52, "LAK": 5.41, "HSE06": 5.63}, "η": {"r²SCAN": 0.61, "LAK": 0.7, "HSE06": 0.59}}, {"nucleus": "¹¹⁵In of atom 20", "is": "the nearest metal to an H on metal", "neighbours": "O at 2.07, 2.11, 2.16 and 2.21 Å; H at 1.80 Å; nearest metal Ga at 3.03 Å", "from_the_defect_Å": 1.6, "in_the_perfect_film": "O at 2.06, 2.10, 2.12, 2.20, 2.27 and 2.34 Å; nearest metal Ga at 3.07 Å", "moved_from_there_Å": 0.68, "in_the_perfect_film_in_r²SCAN": {"C_Q_MHz": 270, "η": 0.37}, "C_Q_MHz": {"r²SCAN": -188, "LAK": -187, "HSE06": -198}, "η": {"r²SCAN": 0.48, "LAK": 0.48, "HSE06": 0.47}}], "other_atoms_within_4_Å": {"columns": "the atom (and its neighbours), its distance from the defect in Å, C_Q in MHz in the perfect film in r²SCAN, the same here in r²SCAN, LAK and HSE06, and η here in r²SCAN", "rows": ["O 164 (In2Zn, was In3Zn) 1.61 2.73 -2.16 -2.02 -2.34 0.48", "In 6 (5 O and 1 H, was 6 O) 2.29 204 203 203 211 0.32", "Ga 59 (4 O) 2.37 -16.6 13.9 13.8 14.3 0.88", "Ga 54 (4 O, was 5 O) 2.37 11.2 -10.9 -11.0 -11.5 0.11", "O 118 (In2Ga) 2.40 4.90 6.09 5.62 6.39 0.29", "O 81 (In2Zn2) 2.63 2.86 -1.28 -1.26 -1.29 0.93", "Zn 69 (4 O, was 5 O) 2.65 26.3 29.3 30.0 29.5 0.62", "O 108 (In2GaZn) 2.67 3.46 2.72 2.61 2.85 0.75", "O 78 (In3Zn) 2.70 2.06 3.57 3.37 3.72 0.47", "O 91 (In3Ga) 2.71 -1.65 2.53 2.40 2.64 0.82", "O 170 (In2Ga, was In2GaZn) 2.81 3.04 4.85 4.47 5.13 0.63", "In 24 (6 O) 2.83 -128 178 176 188 0.80", "O 139 (In3Ga) 2.94 3.11 3.61 3.40 3.74 0.50", "O 92 (In3Ga) 2.97 3.50 3.54 3.34 3.68 0.50", "O 83 (In2GaZn) 3.04 2.32 -1.97 -1.89 2.07 0.99", "O 113 (In2Ga) 3.09 5.20 5.26 4.74 5.56 0.21", "O 162 (In2Ga) 3.19 5.19 5.03 4.56 5.31 0.58", "In 8 (5 O) 3.21 292 286 283 301 0.07", "Zn 60 (4 O) 3.24 34.0 33.6 34.2 33.9 0.36", "In 47 (5 O) 3.24 -272 -214 -211 -227 0.95", "Zn 64 (4 O) 3.37 -22.3 -24.1 -24.3 -25.2 0.96", "O 121 (In2GaZn, was In2Ga) 3.44 4.56 2.41 2.31 2.46 0.72", "O 112 (In3Zn) 3.45 1.05 1.37 1.30 -1.53 0.96", "O 129 (In2Ga) 3.51 5.28 4.99 4.60 5.26 0.23", "In 13 (5 O) 3.55 184 146 143 154 0.06", "Ga 55 (4 O) 3.66 16.2 10.7 10.7 11.2 0.90", "In 29 (5 O) 3.77 -251 -229 -225 -243 0.76", "In 42 (6 O) 3.78 176 -128 -125 -135 0.81", "In 27 (6 O) 3.78 317 352 348 369 0.74", "O 124 (In3Zn) 3.83 -1.95 -1.64 -1.60 -1.63 0.94", "O 109 (In3) 3.88 5.82 3.98 3.70 4.19 0.56", "Ga 50 (5 O) 3.94 14.5 12.6 12.6 12.7 0.88", "O 130 (In3Zn) 3.96 2.78 1.46 1.37 1.49 0.23", "O 157 (In3Zn) 3.97 3.42 3.11 2.93 3.28 0.94"]}, "run_times": ["r²SCAN ground state, with core levels and field gradients, in VASP, 2 runs (174 to 175 atoms): 548 to 561 s each on 16 vCPUs (AMD EPYC, Intel Xeon).", "LAK ground state, with core levels and field gradients, in VASP (175 atoms): 778 s on 16 vCPUs (AMD EPYC).", "HSE06 ground state, with core levels and field gradients, in VASP (175 atoms): 3,778 s on 16 vCPUs (AMD EPYC)."]}